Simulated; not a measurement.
{"formula": "Co3Pt5", "space_group": "P4/mmm", "property": "surface energy and work function", "of": {"face": "(1 0 0)", "termination": "half a plane of Co2Pt2, with CoPt3 at 1.35 Å beneath it as cut"}, "method": {"name": "r²SCAN on a slab", "program": "dft", "known_error": "In our r²SCAN tests on four faces of Fe and Ni, work functions were 0.25 to 1.0 eV too low, and Fe's mean surface energy matched measurement; other magnets' are untested."}, "notes": ["The slab was started in the crystal's magnetic order, and no other was tried at the face.", "The surface stress is rough: in our test on one face of a metal, it went from 0.8 to 1.9 N/m with the mesh and the thickness.", "The moments are sizes, for each element's outermost atoms, however deep those lie. Each is within a sphere whose radius is about 0.4 of its atom's shortest bond, so a change in that bond at the face changes the value by that alone.", "The cut leaves half of one plane on each side, and a face that ends in a whole plane can have very different values.", "The cut breaks 29.3 Co–Pt (2.62 to 2.66 Å), 22.0 Pt–Pt (2.70 to 2.86 Å) and 7.3 Co–Co (2.70 Å) bonds per nm², for the two new faces together.", "The slab is bare and stoichiometric. A learned potential (PET-OMat) chose its cut and starting positions, from which r²SCAN relaxed it. A reconstruction may have been missed, and no other thickness was tried.", "The values leave out spin–orbit coupling.", "The remaining notes are on the crystal's structure and ground state.", "r²SCAN can give a metal moments that are too large, or that the real one lacks, and can choose the wrong order."], "structure": {"cell": {"a": 2.704, "c": 15.154}, "sites": [["Co", "1a", 0, 0, 0], ["Co", "2h", 0.5, 0.5, 0.3775], ["Pt", "1b", 0, 0, 0.5], ["Pt", "2g", 0, 0, 0.2593], ["Pt", "2h", 0.5, 0.5, 0.1191]], "relaxed_in": "r²SCAN", "starting_structure": "a calculated one from the Alexandria database", "slab": {"atoms": 32, "thickness_A": 10.8, "surface_cell": {"a": 2.7, "b": 15.15, "gamma": 90.0}}}, "values": {"surface_energy_J_per_m2": 2.22, "work_function_eV": 5.0, "tensile_surface_stress_averaged_over_directions_N_per_m": 3.2, "outer_atoms_move_out_from_slab_middle_A": {"Co": -0.31, "Pt": -0.42}, "moment_within_spheres_of_topmost_atoms_μB": {"Co": 2.22, "Pt": 0.16}, "their_moment_within_spheres_in_the_crystal_μB": {"Co": 2.24, "Pt": 0.32}}, "ground_state": {"method": "r²SCAN", "program": "dft", "energy_above_hull_meV_per_atom": 0, "magnetic_order": "ferromagnetic"}, "notes_on_the_results": {"notes": ["Relaxing forms new Pt–Pt bonds of 2.70 Å in place of severed ones.", "Another cut of this face gives 2.13 J/m², as the mean of its two sides."]}, "run_times": {"this_property": ["The learned potential PET-OMat, first guess at the structure, which DFT may not use (8 atoms): 7 s on 4 vCPUs (AMD EPYC).", "The learned potential PET-OMat, screening and relaxations of candidate slabs, 3 runs (at most 96 atoms): from 29 s (1 face) to 2.6 min (15 faces) on 16 vCPUs, summing to 3.6 min.", "r²SCAN relaxation in a fixed cell, 4 runs (spin-polarised, cell with vacuum): from 19 s (8 atoms, 196 k-points, 5 steps) to 2.6 min (40 atoms, 28 k-points, 5 steps) on 16 vCPUs (AMD EPYC), summing to 6.5 min.", "r²SCAN single point, 6 runs (spin-polarised): from 22 s (8 atoms, 2,000 k-points) to 2.8 min (32 atoms, 80 k-points, cell with vacuum) on 16 vCPUs (AMD EPYC), summing to 8.8 min.", "r²SCAN single point (8 atoms, 400 k-points, spin-polarised, cell with vacuum): 57 s on 4 vCPUs (AMD EPYC).", "Together these used 5.1 vCPU-hours.", "These runs were for 4 cuts of its faces together."]}}